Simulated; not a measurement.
{"formula": "Gd6MoO12", "space_group": "R-3", "property": "vacancy", "of": {"defect": "Gd vacancy", "charge": 0}, "method": {"name": "r²SCAN supercell, relaxed in a fixed cell", "program": "dft", "known_error": "In 25 pure metals the vacancy's energy was 0.3 eV from the measured one on average and up to 1.1 eV off, and five vacancies other than O's in compounds with a gap were 0.2 to 1.1 eV too low; no alloy or metallic compound was checked, and of magnetic compounds only two oxides, whose O vacancies were 0.3 and 0.9 eV too high."}, "notes": ["It is in an antiferromagnetic supercell of 114 atoms that repeats every 11.8 Å.", "In the compound the chemical potential of Gd is at most its element's, and wherever it is lower, the vacancy costs less by as much.", "Only the neutral defect was calculated, though in a crystal with a gap a charged one may cost less.", "The remaining notes are on the crystal's structure and ground state.", "The gap in r²SCAN is typically 20 to 30% too narrow, by our tests.", "r²SCAN can choose the wrong magnetic order, or give one to a crystal that really has none."], "caution": "Some of these results are doubtful; see the notes after them.", "structure": {"cell": {"a": 9.884, "c": 9.473}, "sites": [["Gd", "18f", 0.0445, 0.2563, 0.6447], ["Mo", "3a", 0, 0, 0], ["O", "18f", 0.0342, 0.2243, 0.4014], ["O", "18f", 0.0392, 0.1812, 0.8895]], "relaxed_in": "r²SCAN", "starting_structure": "a guess, made by putting other elements into another crystal's structure, and relaxing or resizing it with learned potentials"}, "values": {"formation_energy_with_its_atom_put_in_its_element_eV": 12.45, "the_same_with_no_atom_moved_eV": 14.79, "element_as": "ferromagnetic hcp Gd (space group P6_3/mmc)", "change_of_net_moment_muB": 6.0}, "ground_state": {"method": "r²SCAN", "program": "dft", "energy_above_hull_meV_per_atom": 0, "magnetic_order": "antiferromagnetic"}, "notes_on_the_results": {"notes": ["Relaxing moves the nearest atoms: 6 O by between 0.68 Å inwards and 0.34 Å outwards. That counts only the distance from the site, and the whole move is up to 1.11 Å. The distances that shorten by 0.4 Å or more, to under 3.6 Å, are 1 O–O from 2.79 to 1.33 Å, 1 Gd–O from 4.49 to 3.42 Å, 1 O–O from 3.74 to 3.10 Å and 1 O–O from 3.86 to 3.11 Å.", "The crystal's gap in r²SCAN is 2.42 eV, and the vacancy leaves 1.0 empty states in it, about 1.0 eV above the valence band. Its filled levels lie up to about 0.3 eV above the valence band.", "Many real oxides, nitrides and halides trap a hole on one or two anions beside a cation's vacancy, and a functional without exact exchange tends to spread it. So such a vacancy's empty levels may lie much deeper in the gap, and nothing here shows that it is a shallow acceptor.", "A learned potential (PET-OMat) gave DFT its first guess, and found no other low minimum by pushing the atoms around this vacancy. Eight further starting structures for DFT had a new bond between two of the vacancy's anions, or one anion moved into the empty site. One of the second kind gave the lowest form. Also relaxed: the same site from a starting structure with bonded anions, 0.32 eV higher (its largest move is O's 0.96 Å, its shortest new contact is O–O at 1.48 Å and its highest filled level lies about 0.6 eV above the valence band); the same site from a starting structure with bonded anions, 0.47 eV higher (its largest move is O's 0.74 Å, its shortest new contact is O–O at 1.51 Å and its highest filled level lies about 0.3 eV above the valence band); the same site from a starting structure with bonded anions, 0.61 eV higher (its largest move is O's 1.22 Å and its shortest new contact is O–O at 1.34 Å); the same site from a starting structure with an anion in the empty site, 0.69 eV higher; the same site from its first guess, 0.88 eV higher; the same site from a starting structure with an anion in the empty site, 0.92 eV higher; the same site from a starting structure with bonded anions, 1.84 eV higher; the same site from a starting structure with an anion in the empty site, 2.95 eV higher."]}, "run_times": {"this_property": ["The learned potential PET-OMat, relaxations of a supercell with a vacancy (113 atoms, 1 defect position): 85 s on 16 vCPUs (Intel Xeon).", "r²SCAN relaxation in a fixed cell, 11 runs (4 k-points, spin-polarised): from 2.3 min (113 atoms, 11 steps) to 7.4 min (113 atoms, 16 steps) on 16 vCPUs, summing to 40 min.", "r²SCAN single point, 2 runs (19 atoms, spin-polarised): 36 s (24 k-points) and 81 s (72 k-points) on 4 vCPUs (Intel Xeon).", "r²SCAN single point, 4 runs (113 atoms, spin-polarised): from 58 s (4 k-points) to 2.9 min (12 k-points) on 16 vCPUs, summing to 7.5 min.", "Together these used 13 vCPU-hours.", "Its runs, timed or not, include those on the perfect crystal, but not any shared ones behind its element's energy."]}}